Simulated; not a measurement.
{"formula": "Fr2RbBiBr6", "space_group": "P2_1/c", "property": "relaxed structure and formation energy", "method": {"name": "r²SCAN+rVV10", "program": "dft", "known_error": "On compounds with a large volume per atom in our tests, it missed measured formation enthalpies by 0.06 eV per atom and volumes by 1.7% on average."}, "notes": ["The values with spin–orbit coupling rest on a further run, with no atom moved. All the others leave it out. In our tests on four compounds of Pb, formation energies lay 0.12 eV per atom below measured enthalpies on average without the coupling, and 0.03 below with it.", "The hull is built from a list of measured and predicted phases of these elements, in the same method. Most of those were relaxed by a learned potential and then loosely by DFT, which in a few left the potential's cell as it was.", "A label such as Br1 counts that element's sites, in the structure's order.", "Nearly all the compounds of Fr from which the hull is built are copies of like elements' compounds, so a missing competing phase is likelier than usual.", "Francium has no stable isotope, so this crystal is radioactive.", "Without spin–orbit coupling, the gap in r²SCAN+rVV10 of a compound of Pb, Bi or Po can be far wider than the real one, as it is in PbTe and Bi₂Te₃.", "With spin–orbit coupling a gap in r²SCAN+rVV10 is usually too narrow, so it needn't be nearer the real one than the gap without."], "structure": {"cell": {"a": 7.926, "b": 8.793, "c": 14.456, "beta": 123.52}, "sites": [["Fr", "4e", 0.2858, 0.0785, 0.7533], ["Rb", "2a", 0, 0, 0], ["Bi", "2d", 0.5, 0, 0.5], ["Br", "4e", 0.1964, 0.0113, 0.2675], ["Br", "4e", 0.2302, 0.6685, 0.0346], ["Br", "4e", 0.3711, 0.2156, 0.0375]], "relaxed_in": "r²SCAN+rVV10", "before_relaxation": {"source": "a guess, made by putting other elements into another crystal's structure, with its cell estimated from like compounds, by learned potentials and a fit to DFT's volumes", "space_group": "P2_1/c", "cell": {"a": 8.381, "b": 8.813, "c": 14.646, "beta": 124.61}, "sites": [["Fr", "4e", 0.2761, 0.0653, 0.7525], ["Rb", "2a", 0, 0, 0], ["Bi", "2d", 0.5, 0, 0.5], ["Br", "4e", 0.1728, 0.0315, 0.2711], ["Br", "4e", 0.2678, 0.684, 0.0474], ["Br", "4e", 0.3766, 0.2273, 0.0554]]}}, "values": {"formation_energy_eV_per_atom": -1.563, "energy_above_hull_meV_per_atom": 25, "band_gap_eV": 3.86, "gap_is_direct": false, "least_direct_gap_eV": 3.9, "density_g_per_cm3": 4.82, "volume_Å3_per_atom": 41.99, "magnetic_order": "none", "formation_energy_with_spin_orbit_eV_per_atom": -1.522, "band_gap_with_spin_orbit_eV": 2.86, "least_direct_gap_with_spin_orbit_eV": 2.88, "dimensions_of_bonding": 3, "is_polar": false, "nearest_neighbours_Å": {"Bi–Br": 2.86, "Rb–Br": 3.28, "Fr–Br": 3.66}, "neighbours": {"Fr": "9 Br at 3.66 to 4.35 Å", "Rb": "6 Br (4 at 3.28 and 2 at 3.33 Å) [RbBr₆ octahedron, angles 83 to 97°]", "Bi": "6 Br at 2.86 Å [BiBr₆ octahedron]", "Br1": "1 Bi at 2.86 Å, 1 Rb at 3.28 Å and 3 Fr (1 at 3.70, 1 at 3.75 and 1 at 4.35 Å)", "Br2": "1 Bi at 2.86 Å, 1 Rb at 3.33 Å and 3 Fr (1 at 3.66, 1 at 3.98 and 1 at 4.01 Å)", "Br3": "1 Bi at 2.86 Å, 1 Rb at 3.28 Å and 3 Fr (1 at 3.76, 1 at 3.96 and 1 at 3.97 Å)"}, "lowest_mixture_of_other_formulas": [{"formula": "Fr3BiBr6", "space_group": "P4_2/m", "share_of_atoms": 0.667, "formation_energy_eV_per_atom": -1.594, "structure_is_by_analogy": true}, {"formula": "Rb3BiBr6", "space_group": "Pnma", "share_of_atoms": 0.333, "formation_energy_eV_per_atom": -1.574, "structure_is_from": "the Materials Project"}], "energy_above_that_mixture_meV_per_atom": 25}, "notes_on_the_results": {"notes": ["DFT reaches this structure both by itself and after a learned potential has taken the relaxation's first steps. No distortion of lower symmetry was looked for, except any that an order of spins or orbitals brings, so the crystal may be unstable against one.", "The formation energy is relative to bcc Fr (a calculated form, as the solid has never been made), bcc Rb, rhombohedral Bi and solid Br₂.", "Another structure of this formula, one built by analogy with a form of Cs₂RbBiBr₆, in space group Fm-3m, lies 25 meV per atom above the crystal.", "No moments survive from a start with parallel spins.", "The band gap is indirect, from the zone-boundary point k = (0, 0.5, 0.5) to the zone-boundary point k = (0.5, 0, −1). The least direct gap lies at the zone-boundary point k = (0.5, 0, −1). Here k is in the reciprocal axes of the conventional cell."]}, "run_times": {"relaxation_and_ground_state": ["The learned potential PET-MAD, first guess at the structure, which DFT may not use (20 atoms): 9 s on 4 vCPUs (AMD EPYC).", "r²SCAN+rVV10 single point, 2 runs (20 atoms, 12 k-points, spin-polarised): 49 to 87 s each on 16 vCPUs (Intel Xeon).", "r²SCAN+rVV10 single point (20 atoms, 8 k-points): 53 s on 4 vCPUs (Intel Xeon).", "r²SCAN+rVV10 relaxation, 4 runs (20 atoms): from 81 s (8 k-points, 4 steps) to 5.2 min (12 k-points, 13 steps) on 16 vCPUs (Intel Xeon), summing to 12 min.", "r²SCAN+rVV10 single point with band energies, 2 runs (20 atoms, 12 k-points): 56 s (bands at 48 k-points) and 77 s (bands at 57 k-points) on 16 vCPUs (Intel Xeon).", "r²SCAN+rVV10+SOC single point with band energies, 2 runs (20 atoms, 8 k-points): 2.5 min (bands at 10 k-points) and 39 min (with a search for the band edges over many further k-points) on 16 vCPUs (Intel Xeon).", "Together these used 16 vCPU-hours."]}}